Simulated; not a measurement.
{"formula": "CoRh2", "space_group": "P4/nmm", "property": "electric field gradients and quadrupole couplings", "method": {"name": "r²SCAN", "program": "dft", "known_error": "In our tests on 74 crystals, none a known magnet or with a U, 83 quadrupole couplings lay typically 10% from the measured ones, but small ones can be far off, and in four salts with nearly degenerate d orbitals Fe's Mössbauer splittings were mostly 1.6 to 3 times too large."}, "notes": ["The gradients are for atoms at rest. Vzz is the tensor's principal value of largest size. A coupling is the size of eQVzz/h, for the isotope's tabulated quadrupole moment Q (Stone, IAEA, INDC(NDS)-0833, 2021). A site's number counts its element's sites in the structure's order.", "The gradients are those of the magnetic state, whose order, uneven filling of the orbitals or slight distortion can give a site a gradient or an asymmetry that the structure's symmetry forbids. Where it makes a site's atoms differ, the largest is given. An NQR line leaves out the hyperfine field of that order, which would split it.", "The remaining notes are on the crystal's structure and ground state.", "r²SCAN puts the magnetic metals Cr, Fe and Co too low in energy beside many of their compounds, so one that has been made can seem unstable, most of all where that element is among its competing phases.", "r²SCAN can give a metal moments that are too large, or that the real one lacks, and can choose the wrong order."], "caution": "Some of these results are doubtful; see the notes after them.", "values": {"sites": {"Co": {"Vzz_1e21_V_per_m2": 1.66, "asymmetry": 0.0, "Vzz_axis": "along c", "isotope": "59Co", "quadrupole_coupling_size_MHz": 16.8, "highest_NQR_line_MHz": 3.61}, "Rh1": {"Vzz_1e21_V_per_m2": -0.42, "asymmetry": 0.0}, "Rh2": {"Vzz_1e21_V_per_m2": 0.72, "asymmetry": 0.0}}}, "structure": {"origin_choice": 2, "cell": {"a": 2.692, "c": 10.671}, "sites": [["Co", "2c", 0.25, 0.25, 0.0686], ["Rh", "2c", 0.25, 0.25, 0.4123], ["Rh", "2c", 0.25, 0.25, 0.7678]], "relaxed_in": "r²SCAN", "starting_structure": "a calculated one from the Alexandria database"}, "ground_state": {"method": "r²SCAN", "program": "dft", "energy_above_hull_meV_per_atom": 43, "magnetic_order": "ferromagnetic", "kind_of_order_is_decided_in_this_method": false}, "notes_on_the_results": {"notes": ["By Löwdin's projections, Co's d orbitals hold 7.66 electrons, and dxy + dx²−y² − (dxz + dyz)/2 − dz² is +0.05, with z along the axis of Vzz. These counts move charge from anions to cations, so they compare only between sites with like neighbours, and to about 0.03 electron. A positive imbalance makes Vzz more positive, but uneven p orbitals, which aren't counted, often outweigh it.", "At Rh1 and Rh2, a coarser mesh of k-points may change the gradient by up to a quarter, or by 0.04 × 10²¹ V/m² where it is small.", "The remaining notes are on the crystal's structure and ground state.", "The magnetic order is undecided, since the lowest states are too close to rank with confidence."]}, "run_times": {"this_property": ["r²SCAN single point with electric field gradients, 2 runs (6 atoms, spin-polarised): 29 s (2,312 k-points) and 52 s (5,120 k-points) on 16 vCPUs (Intel Xeon).", "r²SCAN single point (6 atoms, 1,296 k-points, spin-polarised): 86 s on 4 vCPUs (Intel Xeon).", "Together these used 27 vCPU-minutes."]}}